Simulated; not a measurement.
{"formula": "FeTiO3", "space_group": "P1", "property": "surface energy and band edges", "of": {"face": "(1 1 -1)", "terminations": ["O, with O at 0.68 Å and O at 0.76 Å beneath it as cut", "O, with 2 O at 0.69 Å beneath it as cut"]}, "method": {"name": "r²SCAN+U (U = 2.5 eV on Fe and 1.4 eV on Ti) on a slab", "program": "dft"}, "notes": ["The cut breaks 15.7 Fe–O (2.03 to 2.26 Å) and 5.2 Ti–O (2.08 to 2.11 Å) bonds per nm², for the two new faces together.", "The slab's two sides differ, so its energy and stress are their means, and any pair of numbers is in the order of the terminations.", "With a U, the d or f electrons at a face may have several states, and no other was sought.", "The slab is bare and stoichiometric. A learned potential (PET-OMat) chose its cut.", "The remaining notes are on the crystal's structure and ground state.", "The crystal's structure is within 0.1 Å of space group P-1.", "In our tests on oxides, the gap in r²SCAN with a U missed measured ones by 0.5 eV on average, and was about as often too wide as too narrow.", "r²SCAN+U can choose the wrong magnetic order, or give one to a crystal that really has none.", "With a U, an order of the d orbitals can distort a crystal far more than it really does."], "caution": "Some of these results are doubtful; see the notes after them.", "structure": {"cell": {"a": 5.078, "b": 5.108, "c": 5.515, "alpha": 63.23, "beta": 89.99, "gamma": 60.24}, "sites": [["Fe", "1a", 0, 0, 0], ["Fe", "1a", 0.2948, 0.4211, 0.8707], ["Ti", "1a", 0.5012, 0.002, 0.497], ["Ti", "1a", 0.791, 0.4189, 0.3739], ["O", "1a", 0.0817, 0.2237, 0.1917], ["O", "1a", 0.2027, 0.1983, 0.6662], ["O", "1a", 0.426, 0.4856, 0.2057], ["O", "1a", 0.585, 0.5438, 0.6675], ["O", "1a", 0.6947, 0.8758, 0.2057], ["O", "1a", 0.8633, 0.9314, 0.6752]], "relaxed_in": "r²SCAN+U (U = 2.5 eV on Fe and 1.4 eV on Ti)", "starting_structure": "a measured one from the Crystallography Open Database", "slab": {"atoms": 120, "thickness_A": 16.6, "surface_cell": {"a": 5.11, "b": 15.0, "gamma": 90.3}}}, "values": {"mean_surface_energy_J_per_m2": null, "ionisation_energy_eV": null, "electron_affinity_eV": null}, "ground_state": {"method": "r²SCAN+U", "program": "dft", "energy_above_hull_meV_per_atom": 0, "magnetic_order": "antiferromagnetic"}, "notes_on_the_results": {"notes": ["Those differ slightly, which adds to the error of any difference between the runs, and can by itself fail a check.", "As cut, the slab has an electric field inside, from a polar cut or from charge that passes between its sides, and it wasn't relaxed. Another termination of this face needn't have one. Such a field tilts a slab's levels, and makes its energy depend on its thickness. So its figures are unreliable, and none is given as a value.", "The remaining notes are on the crystal's structure and ground state.", "The crystal's relaxation began in space group R-3 with 10 atoms in the primitive cell, and didn't keep that symmetry."], "on_the_method": {"known_error": "None applies, since it gives no value."}}, "run_times": {"this_property": ["The learned potential PET-OMat, first guess at the structure, which DFT may not use (20 atoms): 10 s on 4 vCPUs (Intel Xeon).", "The learned potential PET-OMat, screening and relaxations of candidate slabs, 6 runs: from 68 s (at most 96 atoms, 1 face) to 7.4 min (at most 200 atoms, 8 faces) on 16 vCPUs, summing to 16 min.", "r²SCAN+U single point, 9 runs (spin-polarised): from 12 s (20 atoms, 48 k-points) to 5.4 min (100 atoms, 12 k-points, cell with vacuum) on 16 vCPUs (AMD EPYC), summing to 12 min.", "r²SCAN+U relaxation in a fixed cell, 3 runs (spin-polarised, 6 steps): from 64 s (20 atoms, 72 k-points) to 7.3 min (100 atoms, 8 k-points, cell with vacuum) on 16 vCPUs (AMD EPYC), summing to 11 min.", "r²SCAN+U single point with band energies (100 atoms, 12 k-points, bands at 29 k-points, spin-polarised, cell with vacuum): 6.2 min on 16 vCPUs (AMD EPYC).", "r²SCAN+U single point with band energies (20 atoms, 32 k-points, bands at 1 k-point, spin-polarised): 26 s on 4 vCPUs (AMD EPYC).", "HSE06 single point with band energies (20 atoms, 32 k-points, bands at 1 k-point, spin-polarised): 55 s on 16 vCPUs (AMD EPYC).", "HSE06 single point, unfinished (60 atoms, 6 k-points, spin-polarised, cell with vacuum): 20 h on 16 vCPUs (AMD EPYC).", "r²SCAN+U single point, with its SCF unconverged, 2 runs (spin-polarised, cell with vacuum): 14 min (60 atoms, 16 k-points) and 67 min (100 atoms, 12 k-points) on 16 vCPUs (AMD EPYC).", "r²SCAN+U single point, with its SCF unconverged, 2 runs (120 atoms, spin-polarised, cell with vacuum): 33 min (8 k-points) and 44 min (9 k-points) on 32 vCPUs (AMD EPYC).", "r²SCAN+U single point, 4 runs (spin-polarised, cell with vacuum): from 38 min (100 atoms, 12 k-points) to 3.9 h (60 atoms, 16 k-points) on 32 vCPUs, summing to 6.3 h.", "Together these used 597 vCPU-hours.", "These runs were for 5 cuts of its faces together."]}}